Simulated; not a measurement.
{"material": "amorphous Zr₀.₆Ba₀.₄O₁.₁₆N₀.₂₉ on GaN", "family": "amorphous insulators on GaN and silicon carbide", "design": {"channel": "GaN", "host": "Zr", "guest": "Ba", "share": 0.4, "nitrogen": 0.2}, "what": "one periodic stack of amorphous Zr₀.₆Ba₀.₄O₁.₁₆N₀.₂₉ and GaN(0001), with two interfaces", "formula": "Ba17Ga120Zr25H18N134O55", "method": "Quenched from the melt with the learned potential PET-MAD, and partly relaxed in r²SCAN with the channel's inner planes held. The barriers use this stack's line-up, HSE06 edges for the channel, and dielectric-dependent PBE0 edges for the vibrating glass. The channel is two mirrored halves, whose backs are capped with hydrogen and face each other across a gap.", "check_against_measurements": {"summary": "Barriers for holes were compared with 18 photoemission values from three groups, mostly of simple oxides on GaN. A change of insulator within one group's values was 0.63 eV off, against 1.03 eV for predicting no change, but among the metal oxides alone it was hardly better than predicting no change. Barriers for electrons failed the same check (1.6 eV off, no better than no change), and oxynitrides, the interface's own dipole and the other properties are unchecked.", "properties": {"barrier for holes": {"bar": "missed, with an error in a change of 0.63 eV, where 0.5 was allowed and predicting no change gives 1.03", "least_change_taken_as_resolved": "0.65 eV"}}, "failed": {"barrier for electrons": "an error in a change of 1.63 eV, against a bar of 0.50 and 1.60 for predicting no change"}}, "known_limit": "Against 12 measured cases on GaN and SiC, ten of this method's conduction edges were within about 0.8 eV, as often high as low. MgO's was about 3 eV too low, and that of an oxide of Al and Ti 1.5 eV too high. So a change in the barrier for electrons between insulators was no better than predicting none.", "caveats": ["By our own rule, a cell is partly crystallised if its cations' strongest Bragg peak is over half a perfect crystal's. Glassy ones have 0.15 to 0.4 of it, and some lie between.", "The hybrid's gaps of these glasses can miss those of real films by about 2 eV either way. Silica's is 9.9 eV against a measured 8.9 (Afanas'ev and Stesmans, 2000), and MgO's barriers on GaN are 2.3 eV for holes and 0.1 for electrons, against a measured 1.2 and 2.8 (Supardan and colleagues, 2019)."], "against_photoemission": "This very pair wasn't compared. In the check's ZrO₂ on GaN, the insulator's conduction edge over the channel's valence edge is 0.32 eV below one group's measured value, and the barrier for holes is 0.75 eV above one group's measured value. Nitrogen moves the valence edge, and this design may miss by another amount.", "quench_ps": 13.8, "partly_crystallised": false, "strongest_bragg_peak_of_the_cations": 0.206, "barriers_ev": {"electrons": 1.397, "holes": -0.333}, "r2scan_gap_at_one_k_point_ev": 1.703, "largest_force_left_ev_angstrom": 0.071, "structure_from_learned_potential": {"lattice_angstrom": [[9.567, 5.524, 0.0], [-9.567, 5.524, 0.0], [0.0, 0.0, 49.512]], "sites_fractional": [["Ga", 0.0025, 0.5034, 0.5671], ["Ga", 0.1725, 0.8362, 0.5676], ["Ga", 0.0024, 0.0024, 0.5571], ["Ga", 0.1663, 0.3368, 0.5665], ["Ga", 0.3368, 0.6703, 0.568], ["Ga", 0.335, 0.1705, 0.5661], ["Ga", 0.5056, 0.5049, 0.5673], ["Ga", 0.6671, 0.8327, 0.5671], ["Ga", 0.5031, 0.0028, 0.5672], ["Ga", 0.6699, 0.3351, 0.5675], ["Ga", 0.8323, 0.6657, 0.5677], ["Ga", 0.8361, 0.1718, 0.5678], ["N", 0.1691, 0.6694, 0.5542], ["N", 0.3351, 0.0028, 0.5537], ["N", 0.169, 0.1711, 0.5526], ["N", 0.3356, 0.5024, 0.5545], ["N", 0.5032, 0.8356, 0.5538], ["N", 0.5027, 0.3356, 0.5542], ["N", 0.6715, 0.6711, 0.5532], ["N", 0.8339, 0.0026, 0.5542], ["N", 0.6697, 0.1683, 0.5537], ["N", 0.8363, 0.5032, 0.5539], ["N", 0.0027, 0.8336, 0.5545], ["N", 1.0, 0.3365, 0.5536], ["Ga", 0.1673, 0.6666, 0.5146], ["Ga", 0.3339, 0.0001, 0.5144], ["Ga", 0.17, 0.1701, 0.5128], ["Ga", 0.3343, 0.5012, 0.5148], ["Ga", 0.4998, 0.8334, 0.5145], ["Ga", 0.5013, 0.3342, 0.5146], ["Ga", 0.6672, 0.6671, 0.5143], ["Ga", 0.83, 0.0003, 0.5135], ["Ga", 0.6667, 0.167, 0.5145], ["Ga", 0.8336, 0.4998, 0.5146], ["Ga", 0.0003, 0.8299, 0.5136], ["Ga", 0.9996, 0.3339, 0.5144], ["N", 0.0, 0.5, 0.5013], ["N", 0.1667, 0.8333, 0.5013], ["N", 0.0, 0.0, 0.5013], ["N", 0.1667, 0.3333, 0.5013], ["N", 0.3333, 0.6667, 0.5013], ["N", 0.3333, 0.1667, 0.5013], ["N", 0.5, 0.5, 0.5013], ["N", 0.6667, 0.8333, 0.5013], ["N", 0.5, 0.0, 0.5013], ["N", 0.6667, 0.3333, 0.5013], ["N", 0.8333, 0.6667, 0.5013], ["N", 0.8333, 0.1667, 0.5013], ["Ga", 0.0, 0.5, 0.4618], ["Ga", 0.1667, 0.8333, 0.4618], ["Ga", 0.0, 0.0, 0.4618], ["Ga", 0.1667, 0.3333, 0.4618], ["Ga", 0.3333, 0.6667, 0.4618], ["Ga", 0.3333, 0.1667, 0.4618], ["Ga", 0.5, 0.5, 0.4618], ["Ga", 0.6667, 0.8333, 0.4618], ["Ga", 0.5, 0.0, 0.4618], ["Ga", 0.6667, 0.3333, 0.4618], ["Ga", 0.8333, 0.6667, 0.4618], ["Ga", 0.8333, 0.1667, 0.4618], ["N", 0.1667, 0.6667, 0.4488], ["N", 0.3333, 1.0, 0.4488], ["N", 0.1667, 0.1667, 0.4488], ["N", 0.3333, 0.5, 0.4488], ["N", 0.5, 0.8333, 0.4488], ["N", 0.5, 0.3333, 0.4488], ["N", 0.6667, 0.6667, 0.4488], ["N", 0.8333, 1.0, 0.4488], ["N", 0.6667, 0.1667, 0.4488], ["N", 0.8333, 0.5, 0.4488], ["N", 0.0, 0.8333, 0.4488], ["N", 1.0, 0.3333, 0.4488], ["Ga", 0.1667, 0.6667, 0.4093], ["Ga", 0.3333, 1.0, 0.4093], ["Ga", 0.1667, 0.1667, 0.4093], ["Ga", 0.3333, 0.5, 0.4093], ["Ga", 0.5, 0.8333, 0.4093], ["Ga", 0.5, 0.3333, 0.4093], ["Ga", 0.6667, 0.6667, 0.4093], ["Ga", 0.8333, 1.0, 0.4093], ["Ga", 0.6667, 0.1667, 0.4093], ["Ga", 0.8333, 0.5, 0.4093], ["Ga", 0.0, 0.8333, 0.4093], ["Ga", 1.0, 0.3333, 0.4093], ["N", 0.0, 0.5, 0.3964], ["N", 0.1667, 0.8333, 0.3964], ["N", 0.0, 0.0, 0.3964], ["N", 0.1667, 0.3333, 0.3964], ["N", 0.3333, 0.6667, 0.3964], ["N", 0.3333, 0.1667, 0.3964], ["N", 0.5, 0.5, 0.3964], ["N", 0.6667, 0.8333, 0.3964], ["N", 0.5, 0.0, 0.3964], ["N", 0.6667, 0.3333, 0.3964], ["N", 0.8333, 0.6667, 0.3964], ["N", 0.8333, 0.1667, 0.3964], ["Ga", 0.0, 0.5, 0.3569], ["Ga", 0.1667, 0.8333, 0.3569], ["Ga", 0.0, 0.0, 0.3569], ["Ga", 0.1667, 0.3333, 0.3569], ["Ga", 0.3333, 0.6667, 0.3569], ["Ga", 0.3333, 0.1667, 0.3569], ["Ga", 0.5, 0.5, 0.3569], ["Ga", 0.6667, 0.8333, 0.3569], ["Ga", 0.5, 0.0, 0.3569], ["Ga", 0.6667, 0.3333, 0.3569], ["Ga", 0.8333, 0.6667, 0.3569], ["Ga", 0.8333, 0.1667, 0.3569], ["N", 0.1667, 0.6667, 0.3439], ["N", 0.3333, 1.0, 0.3439], ["N", 0.1667, 0.1667, 0.3439], ["N", 0.3333, 0.5, 0.3439], ["N", 0.5, 0.8333, 0.3439], ["N", 0.5, 0.3333, 0.3439], ["N", 0.6667, 0.6667, 0.3439], ["N", 0.8333, 1.0, 0.3439], ["N", 0.6667, 0.1667, 0.3439], ["N", 0.8333, 0.5, 0.3439], ["N", 0.0, 0.8333, 0.3439], ["N", 1.0, 0.3333, 0.3439], ["H", 0.3333, 1.0, 0.3233], ["H", 0.1667, 0.1667, 0.3233], ["H", 0.3333, 0.5, 0.3233], ["H", 0.5, 0.8333, 0.3233], ["H", 0.6667, 0.6667, 0.3233], ["H", 0.6667, 0.1667, 0.3233], ["H", 0.8333, 0.5, 0.3233], ["H", 0.0, 0.8333, 0.3233], ["H", 1.0, 0.3333, 0.3233], ["Ga", 0.9965, 0.4976, 0.9985], ["Ga", 0.1626, 0.831, 0.0095], ["Ga", 0.0027, 0.0043, 0.9974], ["Ga", 0.1663, 0.334, 0.9988], ["Ga", 0.3302, 0.6665, 0.9984], ["Ga", 0.3337, 0.1729, 0.0018], ["Ga", 0.5018, 0.5065, 0.9992], ["Ga", 0.666, 0.8346, 0.9965], ["Ga", 0.4925, 0.9949, 0.0009], ["Ga", 0.6653, 0.3388, 0.9997], ["Ga", 0.8336, 0.6689, 0.9988], ["Ga", 0.8329, 0.1663, 0.0032], ["N", 0.1631, 0.6635, 0.0133], ["N", 0.3299, 0.0013, 0.0138], ["N", 0.1641, 0.1675, 0.0132], ["N", 0.3321, 0.5011, 0.0125], ["N", 0.4987, 0.832, 0.0122], ["N", 0.5017, 0.3394, 0.0132], ["N", 0.6685, 0.6703, 0.0121], ["N", 0.8326, 0.9976, 0.0124], ["N", 0.6621, 0.167, 0.0123], ["N", 0.8339, 0.5028, 0.0122], ["N", 0.9979, 0.8366, 0.013], ["N", 0.0005, 0.3353, 0.0131], ["Ga", 0.1666, 0.6632, 0.0533], ["Ga", 0.3353, 0.0024, 0.0539], ["Ga", 0.1653, 0.1667, 0.0523], ["Ga", 0.3334, 0.4997, 0.0519], ["Ga", 0.5006, 0.8325, 0.0518], ["Ga", 0.5011, 0.3354, 0.0526], ["Ga", 0.6665, 0.6673, 0.0517], ["Ga", 0.8327, 0.9982, 0.052], ["Ga", 0.6661, 0.1672, 0.0524], ["Ga", 0.8338, 0.5006, 0.052], ["Ga", 0.9967, 0.834, 0.0532], ["Ga", 0.0011, 0.3341, 0.0525], ["N", 0.0, 0.5, 0.0654], ["N", 0.1667, 0.8333, 0.0654], ["N", 0.0, 0.0, 0.0654], ["N", 0.1667, 0.3333, 0.0654], ["N", 0.3333, 0.6667, 0.0654], ["N", 0.3333, 0.1667, 0.0654], ["N", 0.5, 0.5, 0.0654], ["N", 0.6667, 0.8333, 0.0654], ["N", 0.5, 0.0, 0.0654], ["N", 0.6667, 0.3333, 0.0654], ["N", 0.8333, 0.6667, 0.0654], ["N", 0.8333, 0.1667, 0.0654], ["Ga", 0.0, 0.5, 0.1049], ["Ga", 0.1667, 0.8333, 0.1049], ["Ga", 0.0, 0.0, 0.1049], ["Ga", 0.1667, 0.3333, 0.1049], ["Ga", 0.3333, 0.6667, 0.1049], ["Ga", 0.3333, 0.1667, 0.1049], ["Ga", 0.5, 0.5, 0.1049], ["Ga", 0.6667, 0.8333, 0.1049], ["Ga", 0.5, 0.0, 0.1049], ["Ga", 0.6667, 0.3333, 0.1049], ["Ga", 0.8333, 0.6667, 0.1049], ["Ga", 0.8333, 0.1667, 0.1049], ["N", 0.1667, 0.6667, 0.1178], ["N", 0.3333, 1.0, 0.1178], ["N", 0.1667, 0.1667, 0.1178], ["N", 0.3333, 0.5, 0.1178], ["N", 0.5, 0.8333, 0.1178], ["N", 0.5, 0.3333, 0.1178], ["N", 0.6667, 0.6667, 0.1178], ["N", 0.8333, 1.0, 0.1178], ["N", 0.6667, 0.1667, 0.1178], ["N", 0.8333, 0.5, 0.1178], ["N", 0.0, 0.8333, 0.1178], ["N", 1.0, 0.3333, 0.1178], ["Ga", 0.1667, 0.6667, 0.1574], ["Ga", 0.3333, 1.0, 0.1574], ["Ga", 0.1667, 0.1667, 0.1574], ["Ga", 0.3333, 0.5, 0.1574], ["Ga", 0.5, 0.8333, 0.1574], ["Ga", 0.5, 0.3333, 0.1574], ["Ga", 0.6667, 0.6667, 0.1574], ["Ga", 0.8333, 1.0, 0.1574], ["Ga", 0.6667, 0.1667, 0.1574], ["Ga", 0.8333, 0.5, 0.1574], ["Ga", 0.0, 0.8333, 0.1574], ["Ga", 1.0, 0.3333, 0.1574], ["N", 0.0, 0.5, 0.1703], ["N", 0.1667, 0.8333, 0.1703], ["N", 0.0, 0.0, 0.1703], ["N", 0.1667, 0.3333, 0.1703], ["N", 0.3333, 0.6667, 0.1703], ["N", 0.3333, 0.1667, 0.1703], ["N", 0.5, 0.5, 0.1703], ["N", 0.6667, 0.8333, 0.1703], ["N", 0.5, 0.0, 0.1703], ["N", 0.6667, 0.3333, 0.1703], ["N", 0.8333, 0.6667, 0.1703], ["N", 0.8333, 0.1667, 0.1703], ["Ga", 0.0, 0.5, 0.2098], ["Ga", 0.1667, 0.8333, 0.2098], ["Ga", 0.0, 0.0, 0.2098], ["Ga", 0.1667, 0.3333, 0.2098], ["Ga", 0.3333, 0.6667, 0.2098], ["Ga", 0.3333, 0.1667, 0.2098], ["Ga", 0.5, 0.5, 0.2098], ["Ga", 0.6667, 0.8333, 0.2098], ["Ga", 0.5, 0.0, 0.2098], ["Ga", 0.6667, 0.3333, 0.2098], ["Ga", 0.8333, 0.6667, 0.2098], ["Ga", 0.8333, 0.1667, 0.2098], ["N", 0.1667, 0.6667, 0.2227], ["N", 0.3333, 1.0, 0.2227], ["N", 0.1667, 0.1667, 0.2227], ["N", 0.3333, 0.5, 0.2227], ["N", 0.5, 0.8333, 0.2227], ["N", 0.5, 0.3333, 0.2227], ["N", 0.6667, 0.6667, 0.2227], ["N", 0.8333, 1.0, 0.2227], ["N", 0.6667, 0.1667, 0.2227], ["N", 0.8333, 0.5, 0.2227], ["N", 0.0, 0.8333, 0.2227], ["N", 1.0, 0.3333, 0.2227], ["H", 0.3333, 1.0, 0.2434], ["H", 0.1667, 0.1667, 0.2434], ["H", 0.3333, 0.5, 0.2434], ["H", 0.5, 0.8333, 0.2434], ["H", 0.6667, 0.6667, 0.2434], ["H", 0.6667, 0.1667, 0.2434], ["H", 0.8333, 0.5, 0.2434], ["H", 0.0, 0.8333, 0.2434], ["H", 1.0, 0.3333, 0.2434], ["Zr", 0.6646, 0.9646, 0.8964], ["Ba", 0.7323, 0.7436, 0.7877], ["O", 0.6997, 0.3377, 0.6039], ["O", 0.8531, 0.0063, 0.914], ["N", 0.6637, 0.8227, 0.9579], ["N", 0.8749, 0.0504, 0.7803], ["O", 0.8821, 0.883, 0.836], ["O", 0.3416, 0.6913, 0.6049], ["Zr", 0.6486, 0.1361, 0.7164], ["O", 0.6244, 0.4621, 0.792], ["N", 0.2084, 0.8549, 0.7148], ["Ba", 0.218, 0.5303, 0.7695], ["O", 0.3707, 0.5295, 0.8388], ["Zr", 0.8472, 0.5081, 0.6313], ["N", 0.005, 0.0048, 0.9586], ["N", 0.6021, 0.1319, 0.7556], ["Ba", 0.2298, 0.9567, 0.9411], ["O", 0.7502, 0.1866, 0.8113], ["O", 0.2325, 0.4861, 0.7207], ["O", 0.6751, 0.5028, 0.6515], ["N", 0.1608, 0.3249, 0.96], ["Zr", 0.4738, 0.6888, 0.9387], ["Zr", 0.8003, 0.7224, 0.8643], ["Zr", 0.4627, 0.4336, 0.8176], ["O", 0.8644, 0.7511, 0.9048], ["O", 0.3458, 0.8437, 0.6508], ["N", 0.3108, 0.6598, 0.9607], ["Ba", 0.185, 0.2479, 0.702], ["O", 0.8283, 0.5545, 0.8616], ["O", 0.3397, 0.8012, 0.771], ["Ba", 0.8221, 0.4575, 0.8129], ["O", 0.4983, 0.5143, 0.961], ["O", 0.4896, 0.9345, 0.7103], ["O", 0.3147, 0.0637, 0.7703], ["O", 0.2207, 0.0079, 0.658], ["O", 0.5193, 0.6807, 0.6501], ["O", 0.3823, 0.2568, 0.8376], ["N", 0.46, 0.8128, 0.9072], ["Zr", 0.6499, 0.1573, 0.9493], ["Zr", 0.8201, 0.0426, 0.8274], ["Ba", 0.4608, 0.1627, 0.8788], ["O", 0.1704, 0.5045, 0.6496], ["N", 0.8422, 0.3351, 0.6506], ["Zr", 0.3422, 0.0264, 0.624], ["O", 0.8258, 0.1656, 0.9648], ["Ba", 0.348, 0.4029, 0.6362], ["O", 0.5085, 0.1758, 0.65], ["O", 0.5322, 0.5269, 0.6032], ["O", 0.6359, 0.6217, 0.8353], ["O", 0.1816, 0.8456, 0.6053], ["Ba", 0.4952, 0.3146, 0.7507], ["Zr", 0.353, 0.9405, 0.7459], ["O", 0.3347, 0.5004, 0.9182], ["Zr", 0.1698, 0.6725, 0.6323], ["Ba", 0.8768, 0.3073, 0.8736], ["O", 0.1201, 0.5971, 0.9043], ["Ba", 0.2217, 0.3317, 0.8735], ["O", 0.8452, 0.1736, 0.6054], ["Zr", 0.1533, 0.4986, 0.9374], ["N", 0.8396, 0.161, 0.7271], ["O", 0.9913, 0.2009, 0.8426], ["Zr", 0.5161, 0.8421, 0.6288], ["O", 0.3322, 0.3728, 0.786], ["O", 0.6438, 0.0032, 0.6518], ["Ba", 0.1521, 0.1164, 0.7976], ["O", 0.1427, 0.3161, 0.6027], ["Zr", 0.8114, 0.2033, 0.7709], ["O", 0.0587, 0.215, 0.6562], ["Zr", 0.0122, 0.3259, 0.6315], ["O", 0.3069, 0.1583, 0.6032], ["N", 0.678, 0.0117, 0.8575], ["O", 0.673, 0.8321, 0.6049], ["Zr", 0.335, 0.9585, 0.6852], ["O", 0.2671, 0.9292, 0.8911], ["Ba", 0.9493, 0.7859, 0.6952], ["O", 0.0309, 0.0151, 0.7246], ["O", 0.9442, 0.4064, 0.7737], ["O", 0.7176, 0.7928, 0.7343], ["O", 0.001, 0.4912, 0.9613], ["O", 0.7155, 0.3511, 0.7065], ["Zr", 0.8383, 0.8382, 0.9397], ["O", 0.3421, 0.1864, 0.965], ["Zr", 0.9736, 0.163, 0.9414], ["Zr", 0.86, 0.9943, 0.739], ["O", 0.6043, 0.8386, 0.8127], ["O", 0.0131, 0.5141, 0.6052], ["O", 0.45, 0.1482, 0.7047], ["O", 0.3281, 0.2352, 0.9091], ["O", 0.8306, 0.8162, 0.6545], ["Zr", 0.5218, 0.7326, 0.8467], ["O", 0.0315, 0.3103, 0.9117], ["O", 0.6465, 0.7584, 0.8798], ["O", 0.3574, 0.7754, 0.8488], ["O", 0.8591, 0.6914, 0.9619], ["N", 0.6719, 0.1584, 0.9096], ["Zr", 0.681, 0.1712, 0.6292], ["O", 0.4725, 0.0031, 0.9637], ["N", 0.5063, 0.0088, 0.6051], ["O", 0.4577, 0.404, 0.6923], ["N", 0.0091, 0.6432, 0.6554], ["Ba", 0.847, 0.5276, 0.9256], ["Zr", 0.3433, 0.3405, 0.9429], ["Ba", 0.0049, 0.4612, 0.6965], ["O", 0.8341, 0.6656, 0.605], ["Ba", 0.0096, 0.003, 0.6275], ["O", 0.6702, 0.3364, 0.9618], ["Zr", 0.6837, 0.6785, 0.6306], ["Ba", 0.482, 0.6822, 0.703], ["Zr", 0.2867, 0.7662, 0.8864], ["Zr", 0.5774, 0.3358, 0.6789], ["Ba", 0.4754, 0.9832, 0.8096]]}, "structure_after_r2scan": {"lattice_angstrom": [[9.567, 5.524, 0.0], [-9.567, 5.524, 0.0], [0.0, 0.0, 49.512]], "sites_fractional": [["Ga", 0.0016, 0.5024, 0.5673], ["Ga", 0.1717, 0.8349, 0.5679], ["Ga", 0.002, 0.0018, 0.5572], ["Ga", 0.1656, 0.3358, 0.5668], ["Ga", 0.3361, 0.6691, 0.5681], ["Ga", 0.3337, 0.1684, 0.5665], ["Ga", 0.5045, 0.5033, 0.5678], ["Ga", 0.6662, 0.8311, 0.5676], ["Ga", 0.502, 0.0015, 0.5678], ["Ga", 0.6694, 0.3341, 0.5676], ["Ga", 0.8312, 0.6643, 0.568], ["Ga", 0.8353, 0.1707, 0.5679], ["N", 0.1686, 0.6684, 0.5542], ["N", 0.3341, 0.0015, 0.5537], ["N", 0.1688, 0.1705, 0.5526], ["N", 0.3351, 0.5014, 0.5545], ["N", 0.5028, 0.8345, 0.554], ["N", 0.5017, 0.3342, 0.5545], ["N", 0.6705, 0.6696, 0.5535], ["N", 0.8329, 0.0013, 0.5542], ["N", 0.6691, 0.1673, 0.5538], ["N", 0.8357, 0.5024, 0.554], ["N", 0.0017, 0.8325, 0.5545], ["N", 0.9994, 0.3357, 0.5537], ["Ga", 0.1672, 0.6665, 0.5149], ["Ga", 0.3339, 0.0001, 0.5147], ["Ga", 0.1701, 0.1703, 0.5131], ["Ga", 0.3343, 0.5011, 0.515], ["Ga", 0.4998, 0.8334, 0.5149], ["Ga", 0.5011, 0.334, 0.5149], ["Ga", 0.667, 0.6669, 0.5146], ["Ga", 0.8297, 0.0002, 0.5138], ["Ga", 0.6665, 0.1668, 0.5148], ["Ga", 0.8335, 0.4998, 0.5148], ["Ga", 0.0002, 0.8296, 0.5139], ["Ga", 0.9996, 0.3339, 0.5146], ["N", 0.0, 0.5, 0.5013], ["N", 0.1667, 0.8333, 0.5013], ["N", 0.0, 0.0, 0.5013], ["N", 0.1667, 0.3333, 0.5013], ["N", 0.3333, 0.6667, 0.5013], ["N", 0.3333, 0.1667, 0.5013], ["N", 0.5, 0.5, 0.5013], ["N", 0.6667, 0.8333, 0.5013], ["N", 0.5, 0.0, 0.5013], ["N", 0.6667, 0.3333, 0.5013], ["N", 0.8333, 0.6667, 0.5013], ["N", 0.8333, 0.1667, 0.5013], ["Ga", 0.0, 0.5, 0.4618], ["Ga", 0.1667, 0.8333, 0.4618], ["Ga", 0.0, 0.0, 0.4618], ["Ga", 0.1667, 0.3333, 0.4618], ["Ga", 0.3333, 0.6667, 0.4618], ["Ga", 0.3333, 0.1667, 0.4618], ["Ga", 0.5, 0.5, 0.4618], ["Ga", 0.6667, 0.8333, 0.4618], ["Ga", 0.5, 0.0, 0.4618], ["Ga", 0.6667, 0.3333, 0.4618], ["Ga", 0.8333, 0.6667, 0.4618], ["Ga", 0.8333, 0.1667, 0.4618], ["N", 0.1667, 0.6667, 0.4488], ["N", 0.3333, 1.0, 0.4488], ["N", 0.1667, 0.1667, 0.4488], ["N", 0.3333, 0.5, 0.4488], ["N", 0.5, 0.8333, 0.4488], ["N", 0.5, 0.3333, 0.4488], ["N", 0.6667, 0.6667, 0.4488], ["N", 0.8333, 1.0, 0.4488], ["N", 0.6667, 0.1667, 0.4488], ["N", 0.8333, 0.5, 0.4488], ["N", 0.0, 0.8333, 0.4488], ["N", 1.0, 0.3333, 0.4488], ["Ga", 0.1667, 0.6667, 0.4093], ["Ga", 0.3333, 1.0, 0.4093], ["Ga", 0.1667, 0.1667, 0.4093], ["Ga", 0.3333, 0.5, 0.4093], ["Ga", 0.5, 0.8333, 0.4093], ["Ga", 0.5, 0.3333, 0.4093], ["Ga", 0.6667, 0.6667, 0.4093], ["Ga", 0.8333, 1.0, 0.4093], ["Ga", 0.6667, 0.1667, 0.4093], ["Ga", 0.8333, 0.5, 0.4093], ["Ga", 0.0, 0.8333, 0.4093], ["Ga", 1.0, 0.3333, 0.4093], ["N", 0.0, 0.5, 0.3964], ["N", 0.1667, 0.8333, 0.3964], ["N", 0.0, 0.0, 0.3964], ["N", 0.1667, 0.3333, 0.3964], ["N", 0.3333, 0.6667, 0.3964], ["N", 0.3333, 0.1667, 0.3964], ["N", 0.5, 0.5, 0.3964], ["N", 0.6667, 0.8333, 0.3964], ["N", 0.5, 0.0, 0.3964], ["N", 0.6667, 0.3333, 0.3964], ["N", 0.8333, 0.6667, 0.3964], ["N", 0.8333, 0.1667, 0.3964], ["Ga", 0.0, 0.5, 0.3569], ["Ga", 0.1667, 0.8333, 0.3569], ["Ga", 0.0, 0.0, 0.3569], ["Ga", 0.1667, 0.3333, 0.3569], ["Ga", 0.3333, 0.6667, 0.3569], ["Ga", 0.3333, 0.1667, 0.3569], ["Ga", 0.5, 0.5, 0.3569], ["Ga", 0.6667, 0.8333, 0.3569], ["Ga", 0.5, 0.0, 0.3569], ["Ga", 0.6667, 0.3333, 0.3569], ["Ga", 0.8333, 0.6667, 0.3569], ["Ga", 0.8333, 0.1667, 0.3569], ["N", 0.1667, 0.6667, 0.3439], ["N", 0.3333, 1.0, 0.3439], ["N", 0.1667, 0.1667, 0.3439], ["N", 0.3333, 0.5, 0.3439], ["N", 0.5, 0.8333, 0.3439], ["N", 0.5, 0.3333, 0.3439], ["N", 0.6667, 0.6667, 0.3439], ["N", 0.8333, 1.0, 0.3439], ["N", 0.6667, 0.1667, 0.3439], ["N", 0.8333, 0.5, 0.3439], ["N", 0.0, 0.8333, 0.3439], ["N", 1.0, 0.3333, 0.3439], ["H", 0.3333, 1.0, 0.3233], ["H", 0.1667, 0.1667, 0.3233], ["H", 0.3333, 0.5, 0.3233], ["H", 0.5, 0.8333, 0.3233], ["H", 0.6667, 0.6667, 0.3233], ["H", 0.6667, 0.1667, 0.3233], ["H", 0.8333, 0.5, 0.3233], ["H", 0.0, 0.8333, 0.3233], ["H", 1.0, 0.3333, 0.3233], ["Ga", 0.9966, 0.4955, 0.9983], ["Ga", 0.1627, 0.8293, 0.0088], ["Ga", 0.002, 0.0018, 0.9972], ["Ga", 0.1653, 0.3306, 0.9984], ["Ga", 0.3308, 0.6633, 0.9982], ["Ga", 0.3327, 0.1698, 0.0017], ["Ga", 0.5011, 0.5027, 0.999], ["Ga", 0.6656, 0.8311, 0.9962], ["Ga", 0.4916, 0.9922, 0.0006], ["Ga", 0.6652, 0.336, 0.9992], ["Ga", 0.833, 0.6658, 0.9986], ["Ga", 0.8326, 0.1641, 0.003], ["N", 0.1635, 0.662, 0.013], ["N", 0.3299, 0.9993, 0.0139], ["N", 0.1635, 0.1649, 0.0133], ["N", 0.3319, 0.4979, 0.0125], ["N", 0.4986, 0.8298, 0.0122], ["N", 0.5016, 0.3365, 0.0131], ["N", 0.6678, 0.667, 0.0121], ["N", 0.8321, 0.9954, 0.0124], ["N", 0.6619, 0.1645, 0.0124], ["N", 0.8337, 0.5, 0.0122], ["N", 0.9975, 0.8339, 0.013], ["N", 0.0, 0.3331, 0.013], ["Ga", 0.1666, 0.6631, 0.053], ["Ga", 0.3351, 0.0021, 0.0536], ["Ga", 0.1652, 0.1666, 0.0522], ["Ga", 0.3332, 0.4991, 0.0517], ["Ga", 0.5007, 0.8322, 0.0516], ["Ga", 0.5011, 0.3352, 0.0523], ["Ga", 0.6663, 0.6669, 0.0515], ["Ga", 0.8326, 0.9978, 0.0518], ["Ga", 0.666, 0.167, 0.0522], ["Ga", 0.8335, 0.5002, 0.0517], ["Ga", 0.9967, 0.8339, 0.0529], ["Ga", 0.0012, 0.3338, 0.0523], ["N", 0.0, 0.5, 0.0654], ["N", 0.1667, 0.8333, 0.0654], ["N", 0.0, 0.0, 0.0654], ["N", 0.1667, 0.3333, 0.0654], ["N", 0.3333, 0.6667, 0.0654], ["N", 0.3333, 0.1667, 0.0654], ["N", 0.5, 0.5, 0.0654], ["N", 0.6667, 0.8333, 0.0654], ["N", 0.5, 0.0, 0.0654], ["N", 0.6667, 0.3333, 0.0654], ["N", 0.8333, 0.6667, 0.0654], ["N", 0.8333, 0.1667, 0.0654], ["Ga", 0.0, 0.5, 0.1049], ["Ga", 0.1667, 0.8333, 0.1049], ["Ga", 0.0, 0.0, 0.1049], ["Ga", 0.1667, 0.3333, 0.1049], ["Ga", 0.3333, 0.6667, 0.1049], ["Ga", 0.3333, 0.1667, 0.1049], ["Ga", 0.5, 0.5, 0.1049], ["Ga", 0.6667, 0.8333, 0.1049], ["Ga", 0.5, 0.0, 0.1049], ["Ga", 0.6667, 0.3333, 0.1049], ["Ga", 0.8333, 0.6667, 0.1049], ["Ga", 0.8333, 0.1667, 0.1049], ["N", 0.1667, 0.6667, 0.1178], ["N", 0.3333, 1.0, 0.1178], ["N", 0.1667, 0.1667, 0.1178], ["N", 0.3333, 0.5, 0.1178], ["N", 0.5, 0.8333, 0.1178], ["N", 0.5, 0.3333, 0.1178], ["N", 0.6667, 0.6667, 0.1178], ["N", 0.8333, 1.0, 0.1178], ["N", 0.6667, 0.1667, 0.1178], ["N", 0.8333, 0.5, 0.1178], ["N", 0.0, 0.8333, 0.1178], ["N", 1.0, 0.3333, 0.1178], ["Ga", 0.1667, 0.6667, 0.1574], ["Ga", 0.3333, 1.0, 0.1574], ["Ga", 0.1667, 0.1667, 0.1574], ["Ga", 0.3333, 0.5, 0.1574], ["Ga", 0.5, 0.8333, 0.1574], ["Ga", 0.5, 0.3333, 0.1574], ["Ga", 0.6667, 0.6667, 0.1574], ["Ga", 0.8333, 1.0, 0.1574], ["Ga", 0.6667, 0.1667, 0.1574], ["Ga", 0.8333, 0.5, 0.1574], ["Ga", 0.0, 0.8333, 0.1574], ["Ga", 1.0, 0.3333, 0.1574], ["N", 0.0, 0.5, 0.1703], ["N", 0.1667, 0.8333, 0.1703], ["N", 0.0, 0.0, 0.1703], ["N", 0.1667, 0.3333, 0.1703], ["N", 0.3333, 0.6667, 0.1703], ["N", 0.3333, 0.1667, 0.1703], ["N", 0.5, 0.5, 0.1703], ["N", 0.6667, 0.8333, 0.1703], ["N", 0.5, 0.0, 0.1703], ["N", 0.6667, 0.3333, 0.1703], ["N", 0.8333, 0.6667, 0.1703], ["N", 0.8333, 0.1667, 0.1703], ["Ga", 0.0, 0.5, 0.2098], ["Ga", 0.1667, 0.8333, 0.2098], ["Ga", 0.0, 0.0, 0.2098], ["Ga", 0.1667, 0.3333, 0.2098], ["Ga", 0.3333, 0.6667, 0.2098], ["Ga", 0.3333, 0.1667, 0.2098], ["Ga", 0.5, 0.5, 0.2098], ["Ga", 0.6667, 0.8333, 0.2098], ["Ga", 0.5, 0.0, 0.2098], ["Ga", 0.6667, 0.3333, 0.2098], ["Ga", 0.8333, 0.6667, 0.2098], ["Ga", 0.8333, 0.1667, 0.2098], ["N", 0.1667, 0.6667, 0.2227], ["N", 0.3333, 1.0, 0.2227], ["N", 0.1667, 0.1667, 0.2227], ["N", 0.3333, 0.5, 0.2227], ["N", 0.5, 0.8333, 0.2227], ["N", 0.5, 0.3333, 0.2227], ["N", 0.6667, 0.6667, 0.2227], ["N", 0.8333, 1.0, 0.2227], ["N", 0.6667, 0.1667, 0.2227], ["N", 0.8333, 0.5, 0.2227], ["N", 0.0, 0.8333, 0.2227], ["N", 1.0, 0.3333, 0.2227], ["H", 0.3333, 1.0, 0.2434], ["H", 0.1667, 0.1667, 0.2434], ["H", 0.3333, 0.5, 0.2434], ["H", 0.5, 0.8333, 0.2434], ["H", 0.6667, 0.6667, 0.2434], ["H", 0.6667, 0.1667, 0.2434], ["H", 0.8333, 0.5, 0.2434], ["H", 0.0, 0.8333, 0.2434], ["H", 1.0, 0.3333, 0.2434], ["Zr", 0.6601, 0.9523, 0.8959], ["Ba", 0.7255, 0.726, 0.7878], ["O", 0.6981, 0.3366, 0.6038], ["O", 0.8528, 0.9974, 0.9134], ["N", 0.6607, 0.8136, 0.9579], ["N", 0.8629, 0.0319, 0.7819], ["O", 0.8719, 0.8622, 0.8364], ["O", 0.3404, 0.6875, 0.6049], ["Zr", 0.6525, 0.1254, 0.716], ["O", 0.6153, 0.4467, 0.7914], ["N", 0.2086, 0.839, 0.7151], ["Ba", 0.2073, 0.5065, 0.7694], ["O", 0.3607, 0.508, 0.8381], ["Zr", 0.8452, 0.5044, 0.6316], ["N", 0.0015, 0.9979, 0.9586], ["N", 0.6003, 0.1184, 0.7548], ["Ba", 0.2282, 0.9591, 0.9382], ["O", 0.7407, 0.167, 0.8119], ["O", 0.2318, 0.4749, 0.7204], ["O", 0.6758, 0.5011, 0.6525], ["N", 0.1561, 0.3167, 0.9599], ["Zr", 0.4723, 0.682, 0.9382], ["Zr", 0.7937, 0.7051, 0.8647], ["Zr", 0.452, 0.414, 0.8168], ["O", 0.8671, 0.7442, 0.9049], ["O", 0.3425, 0.8372, 0.6504], ["N", 0.3116, 0.6512, 0.9607], ["Ba", 0.1816, 0.2393, 0.702], ["O", 0.8203, 0.5349, 0.8637], ["O", 0.3486, 0.7766, 0.7696], ["Ba", 0.8094, 0.4394, 0.8135], ["O", 0.4958, 0.504, 0.9611], ["O", 0.4911, 0.9221, 0.7099], ["O", 0.3193, 0.0334, 0.7719], ["O", 0.218, 0.9997, 0.6592], ["O", 0.5181, 0.6774, 0.6505], ["O", 0.3797, 0.2412, 0.8373], ["N", 0.4559, 0.8036, 0.907], ["Zr", 0.648, 0.1503, 0.9491], ["Zr", 0.813, 0.0252, 0.8273], ["Ba", 0.4682, 0.1587, 0.8778], ["O", 0.1668, 0.4991, 0.6497], ["N", 0.8406, 0.3315, 0.6506], ["Zr", 0.3387, 0.0218, 0.6248], ["O", 0.8238, 0.1585, 0.965], ["Ba", 0.3457, 0.3961, 0.6368], ["O", 0.5072, 0.1769, 0.6489], ["O", 0.529, 0.5231, 0.6037], ["O", 0.6269, 0.5985, 0.8367], ["O", 0.1788, 0.8421, 0.6054], ["Ba", 0.4887, 0.2927, 0.7501], ["Zr", 0.3605, 0.9193, 0.7457], ["O", 0.3321, 0.491, 0.918], ["Zr", 0.1673, 0.6671, 0.6319], ["Ba", 0.8741, 0.2946, 0.873], ["O", 0.1172, 0.5932, 0.905], ["Ba", 0.2133, 0.3064, 0.8723], ["O", 0.843, 0.1707, 0.6053], ["Zr", 0.1516, 0.4913, 0.937], ["N", 0.8419, 0.1503, 0.7283], ["O", 0.9808, 0.1812, 0.8435], ["Zr", 0.5145, 0.8385, 0.6291], ["O", 0.3221, 0.3495, 0.785], ["O", 0.6398, 0.0012, 0.6519], ["Ba", 0.1442, 0.0891, 0.7921], ["O", 0.1427, 0.3135, 0.6028], ["Zr", 0.8025, 0.1881, 0.7714], ["O", 0.0546, 0.2059, 0.6558], ["Zr", 0.0102, 0.3204, 0.6318], ["O", 0.3015, 0.151, 0.6034], ["N", 0.6655, 0.993, 0.8576], ["O", 0.6717, 0.8291, 0.6052], ["Zr", 0.3345, 0.9459, 0.6857], ["O", 0.2701, 0.9251, 0.8888], ["Ba", 0.9567, 0.7875, 0.6943], ["O", 0.056, 0.0304, 0.734], ["O", 0.9335, 0.3915, 0.7754], ["O", 0.7343, 0.7828, 0.7338], ["O", 0.0032, 0.4886, 0.9613], ["O", 0.7163, 0.3404, 0.7068], ["Zr", 0.8369, 0.8297, 0.9393], ["O", 0.338, 0.181, 0.9652], ["Zr", 0.9681, 0.1545, 0.9407], ["Zr", 0.8658, 0.9864, 0.7409], ["O", 0.5964, 0.8162, 0.8138], ["O", 0.0109, 0.5115, 0.6052], ["O", 0.4539, 0.1377, 0.7037], ["O", 0.3257, 0.221, 0.9097], ["O", 0.8294, 0.8142, 0.6545], ["Zr", 0.5142, 0.7107, 0.8474], ["O", 0.0324, 0.3042, 0.9115], ["O", 0.641, 0.7408, 0.8809], ["O", 0.347, 0.7501, 0.8487], ["O", 0.859, 0.6856, 0.9619], ["N", 0.6726, 0.1491, 0.9098], ["Zr", 0.6786, 0.1686, 0.629], ["O", 0.4695, 0.9972, 0.9636], ["N", 0.5032, 0.0052, 0.6055], ["O", 0.4575, 0.394, 0.6936], ["N", 0.0079, 0.6417, 0.6551], ["Ba", 0.8472, 0.5201, 0.9242], ["Zr", 0.3396, 0.3335, 0.9424], ["Ba", 0.0093, 0.4634, 0.6966], ["O", 0.8324, 0.6641, 0.6052], ["Ba", 0.0061, 0.9962, 0.6264], ["O", 0.6717, 0.3311, 0.9617], ["Zr", 0.6814, 0.6736, 0.6312], ["Ba", 0.4853, 0.6682, 0.7038], ["Zr", 0.2827, 0.7569, 0.8858], ["Zr", 0.5782, 0.3279, 0.6793], ["Ba", 0.4662, 0.9606, 0.8098]]}, "definitions": "The barrier for holes is the channel's valence edge less the insulator's, and that for electrons is the insulator's conduction edge less the channel's. By our own rule, the glass's valence edge passes over one filled level for every 20 anions, which in oxides usually puts it 0.2 to 0.7 eV under the highest, and with nitrogen can put it further. Its conduction edge passes over up to as many empty levels that are spread over fewer than ten atoms.", "run_times": ["r²SCAN and HSE06 on the channel's crystal (4 atoms): 11 s on 16 vCPUs (Intel Xeon).", "melt, quench and vibrations of the glass with PET-MAD, 6 runs (98 atoms): 1,295 to 1,901 s each on 4 vCPUs (AMD EPYC).", "r²SCAN relaxation of the glass in the DFT code, 6 runs (98 atoms): 271 to 665 s each on 16 vCPUs (Intel Xeon).", "levels of the glass in the DFT code, once with HSE06 and twice with dielectric-dependent PBE0, 6 runs (98 atoms): 406 to 745 s each on 16 vCPUs (Intel Xeon).", "melt and quench of the insulator on the channel with PET-MAD, 10 runs (279 atoms): 541 to 3,741 s each on 16 vCPUs (AMD EPYC, Intel Xeon).", "r²SCAN relaxation of the stack in the DFT code, 10 runs (369 atoms): 505 to 1,598 s each on 16 vCPUs (Intel Xeon)."]}